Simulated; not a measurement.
{"formula": "Cu2O", "space_group": "Cmcm", "property": "elastic stiffness", "method": {"name": "r²SCAN, from the stresses under strains of about 1% with the atoms relaxed, at 0 K", "program": "dft", "known_error": "In our tests of r²SCAN on semiconductors and insulators without moments, the bulk modulus was typically 6% from the measured one (167 crystals), and the shear modulus 4%, mostly too high (57)."}, "notes": ["The constants are the independent ones, in Voigt's notation, with x along a and y in the plane of a and b.", "The remaining notes are on the crystal's structure and ground state.", "r²SCAN binds monovalent Cu in oxides too weakly against divalent Cu and the metal, by about 0.1 eV for each Cu atom in our test against measurement. So it makes Cu₂O unstable against CuO and Cu, though the real one is stable.", "r²SCAN puts Cu's and Ag's filled d levels too high, so such a compound's gap is typically 0.8 to 1.5 eV too narrow, and can close."], "caution": "The crystal's structure or ground state is in some doubt; see the notes after the results.", "values": {"bulk_modulus_GPa": null, "shear_modulus_GPa": null, "young_modulus_GPa": null, "poisson_ratio": null, "elastically_stable": false, "elastic_constants_GPa": {"C11": 292, "C12": 55.4, "C13": 54.4, "C22": 68.5, "C23": 57.8, "C33": 69.5, "C44": 23.0, "C55": 6.8, "C66": -2.5}, "density_g_per_cm3": 6.06}, "measured": ["Measured on Cu2O (cubic, Pn-3m): density 6 g/cm³ (298 K).", "Measured on Cu2O (phase not stated): density 6 g/cm³ (cubic crystals).", "Measured on Cu2O (cubic, Pn-3m): density 6 g/cm³."], "structure": {"cell": {"a": 3.692, "b": 7.215, "c": 5.888}, "sites": [["Cu", "4a", 0, 0, 0], ["Cu", "4c", 0, 0.311, 0.25], ["O", "4c", 0, 0.8437, 0.25]], "relaxed_in": "r²SCAN", "starting_structure": "a calculated one from the Open Quantum Materials Database"}, "ground_state": {"method": "r²SCAN", "program": "dft", "energy_above_hull_meV_per_atom": 120, "magnetic_order": "none"}, "notes_on_the_results": {"notes": ["The crystal is mechanically unstable, and has no moduli: the strain ε₆ lowers its energy.", "The remaining notes are on the crystal's structure and ground state.", "Another structure of this formula, a measured one (COD 9007497) in space group Pn-3m, lies 93 meV per atom below the crystal."]}, "run_times": {"this_property": ["r²SCAN relaxation in a fixed cell for the elastic constants, 7 runs (6 atoms, 847 k-points): from 6 s (1 step) to 15 s (4 steps) on 16 vCPUs (AMD EPYC), summing to 82 s.", "r²SCAN single point for the elastic constants (6 atoms, 847 k-points): 8 s on 4 vCPUs (AMD EPYC).", "Together these used 22 vCPU-minutes."]}}